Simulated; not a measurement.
{"formula": "La6SnS5", "space_group": "C2/m", "property": "optical response and colour of a metal", "method": {"name": "r²SCAN+rVV10", "program": "dft", "known_error": "In our tests on 21 metals, its reflectance near 633 nm missed the measured one by 4 percentage points in the median, but by 19 to 28 in copper, TiN and AuAl₂, and in an earlier test by 38 in VN."}, "notes": ["The spectrum is that of independent particles, without local fields or spin–orbit coupling. The free electrons' damping isn't calculated, but taken as 0.1 eV. The transitions between bands are smeared by 0.1 eV, and their lifetimes, which would smooth peaks and dips, are left out.", "A reflectance is a flat surface's at normal incidence, and the colour is that of its mirror reflection in daylight. They and ε are means over polarisations. The film is free-standing and has that mean ε, and the sunlight is AM1.5G. The sphere is far smaller than the wavelength, and a value for a range is a mean over photon energy. The dip is the lowest clear local minimum from 390 to 750 nm, and its place is only rough.", "r²SCAN+rVV10 misplaces the f levels of La, so the transitions from or to them are unreliable.", "The lowest plasmon is taken as the first energy at which ε₁ rises through zero with an ε₂ under 2, or under 5 if that zero is sharp. The strongest peak of energy loss can lie far higher. Over 8 eV ε₁ often grazes zero, so the plasmon can be many eV wide, and another zero could have counted. Its energy hasn't been tested against measurement."], "values": {"unscreened_plasma_energy_of_free_electrons_eV": 3.39, "least_unscreened_plasma_energy_over_polarisations_eV": 3.2, "polarisation_of_plasmon_and_onset": "in the direction in which the crystal conducts best", "lowest_plasmon_eV": 11.7, "interband_onset_eV": null, "reflectance_percent": {"450 nm": 26, "550 nm": 26, "633 nm": 36, "650 nm": 37}, "permittivity_at_633_nm": {"ε1": -0.1, "ε2": 6.9}, "dip_in_reflectance": {"wavelength_nm": 520, "reflectance_percent": 23}, "interband_ε2": {"0.5 eV": 39, "0.75 eV": 12, "1 eV": 5.4, "1.25 eV": 3.5, "1.5 eV": 5.6, "2 eV": 6.4, "3 eV": 5.9, "5 eV": 4.5}, "plasmonic_quality_−ε1/ε2_at_633_nm": 0.01, "colour_CIELAB": {"L*": 60, "a*": 10, "b*": 4, "C*": 11}, "sunlight_absorbed_by_an_opaque_piece_percent": 55, "daylight_through_a_10_nm_film_percent": 59, "width_of_hyperbolic_range_eV": 0.0, "absorption_of_a_small_sphere_in_water_um2_per_um3": {"400 to 700 nm": 23, "700 to 1350 nm": 17}, "mean_interband_ε2_from_800_to_2500_nm": 9.9}, "structure": {"cell": {"a": 7.346, "b": 12.731, "c": 7.341, "beta": 109.54}, "sites": [["La", "4i", 0.2596, 0, 0.7424], ["La", "8j", 0.241, 0.3275, 0.7413], ["Sn", "2a", 0, 0, 0], ["S", "2d", 0, 0.5, 0.5], ["S", "4g", 0, 0.3326, 0], ["S", "4h", 0, 0.1618, 0.5]], "relaxed_in": "r²SCAN+rVV10", "starting_structure": "a calculated one from the Alexandria database"}, "ground_state": {"method": "r²SCAN+rVV10", "program": "dft", "energy_above_hull_meV_per_atom": 31, "magnetic_order": "none"}, "notes_on_the_results": {"notes": ["The free electrons' plasma energy is 3.39 eV (3.7 at 43° from c, 3.3 along b and 3.2 at 24° from a). The plasmon is given for light polarised in the direction in which the crystal conducts best. That polarisation's ε₁ first rises through zero at 1.49 eV, but with an ε₂ of 5.8 that is too damped to count as a plasmon. The lowest zero that is sharp, or has little loss, is the plasmon at 11.70 eV.", "Up to 8 eV, the mean ε₂ of the transitions between bands has local peaks of 7.9 at 1.8 eV, 6.0 at 3.0 eV and 8.8 at 5.7 eV. For light polarised in the direction in which the crystal conducts best, the ε₂ of the transitions between bands is already over 1 at 0.3 eV, the lowest energy that is looked at, so no onset is given. A clear window, in which it stays under 1 just above the plasmon, is looked for only where the plasmon lies under 5 eV.", "At 633 nm, by axis, ε is −0.69 + 7.2i along b, −0.47 + 7.3i at 5° from a and 0.86 + 6.3i nearly perpendicular to the ab plane. Depending on the polarisation, the reflectance runs from 32 to 39%, a contrast of 7 points.", "Between 0.5 and 5 eV, a small sphere of it in water absorbs with its most prominent peak at 3.32 eV, where its cross-section for each volume is 37 μm² per μm³ and ε is 1.3 + 4.9i. The sphere's plasmon needs ε₁ near −3.5 and a small ε₂.", "From 1.84 eV to 2.11 eV, ε₁ is negative for one polarisation and positive for another, and that is the widest of several such stretches. But to count as hyperbolic it has to be larger in size than ε₂ in both, and no such range is 0.05 eV wide. Within that stretch it comes nearest at 2.00 eV, where ε is −0.64 + 6.7i along b and 0.90 + 6.1i nearly perpendicular to the ab plane."]}, "run_times": {"this_property": ["r²SCAN+rVV10 single point with independent-particle optics (12 atoms, 192 k-points, 218 bands, k·p interpolation between the k-points): 91 s on 16 vCPUs (AMD EPYC)."]}}